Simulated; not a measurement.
{"formula": "Al4GeO8", "space_group": "C2/m", "property": "large polarons", "method": {"name": "r²SCAN, by Fröhlich's model and Feynman's solution of it, from the band masses, the Born charges and the vibrations at Γ", "program": "dft", "known_error": "In our tests on six simple semiconductors and halides, the electrons' coupling lay within 20% of the value that follows from measurements in five (listed by Devreese, arXiv:cond-mat/0004497) and was half of it in CuCl (whose measured phonon we took from memory), and holes, edges of d or f bands and compounds of Pb, Bi or Po weren't tested."}, "notes": ["Masses are in electron masses, at the polar phonons' energy from each band edge, and α is the Fröhlich coupling. The model leaves out short-range forces, which can trap a carrier whatever its α.", "Here k is in the reciprocal vectors of the cell that is given.", "The remaining notes are on the crystal's structure and ground state.", "The gap in r²SCAN is typically 20 to 30% too narrow, by our tests."], "caution": "Some of these results are doubtful; see the notes after them.", "structure": {"cell": {"a": 11.729, "b": 2.911, "c": 9.144, "beta": 124.61}, "sites": [["Al", "4i", 0.2395, 0, 0.6357], ["Al", "4i", 0.4622, 0, 0.2855], ["Ge", "2a", 0, 0, 0], ["O", "4i", 0.1073, 0, 0.6901], ["O", "4i", 0.165, 0, 0.2206], ["O", "4i", 0.3558, 0, 0.5402], ["O", "4i", 0.4385, 0, 0.0771]], "relaxed_in": "r²SCAN", "starting_structure": "a calculated one, made by putting other elements into a structure from the Materials Project or the Crystallography Open Database and relaxing it with the learned potential PET-OMat"}, "values": {"electron_frohlich_coupling": 1.68, "electron_polaron_binding_meV": 163, "electron_polaron_mass_m_e": 0.6, "hole_frohlich_coupling": 6.09, "hole_polaron_binding_meV": null, "hole_polaron_mass_m_e": null, "mean_longitudinal_polar_phonon_meV": 95}, "ground_state": {"method": "r²SCAN", "program": "dft", "energy_above_hull_meV_per_atom": 15, "magnetic_order": "none"}, "notes_on_the_results": {"notes": ["ε∞ is 3.03 and ε₀ is 8.27, and 1/ε∞ − 1/ε₀, as a mean over directions, is 0.209. The longitudinal polar modes that screen most lie between 66 and 116 meV.", "Electrons, at Γ: the conductivity mass is 0.44, and α uses ⟨√m⟩² = 0.44. Summed over the polar modes, α is 1.68, and with a mean phonon of 95 meV the length √(ħ/2mω) is 9.6 Å. The polaron is bound by 163 meV, and its mass is 0.60.", "Holes, at a point near k = (0.67, 0, −0.33): the conductivity mass is 5.0, and α uses ⟨√m⟩² = 5.7. Summed over the polar modes, α is 6.09, and with a mean phonon of 95 meV the length √(ħ/2mω) is 2.6 Å. The polaron is bound by 648 meV, and its mass is 74. With the band's anisotropy, the coupling is taken to add to the polaron's mass as α = 7.02 would in a round band. By direction and band, the masses run from about 3.0 to 18 or more, so one mass stands for them only roughly. The polaron's binding and mass count as no value, since so strongly coupled a carrier may well trap itself and hop, which a large polaron's model doesn't describe."]}, "run_times": {"this_property": ["r²SCAN DFPT Γ-point phonons, permittivity and Born charges with their ground state (13 atoms, 80 k-points, 160-point k-mesh for the field's response in a reduced basis): 8.4 min on 16 vCPUs (AMD EPYC).", "r²SCAN single point with band energies, 2 runs (13 atoms, 80 k-points): 7 s (bands at 105 k-points) and 12 s (bands at 1 k-point) on 4 vCPUs.", "r²SCAN single point with band energies (13 atoms, 80 k-points, bands at 197 k-points): 7 s on 16 vCPUs (Intel Xeon).", "Together these used 2.3 vCPU-hours."]}}